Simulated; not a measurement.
{"series": "Ions by the loss of CO from MBr(CO)2, in the gas", "what_changes": "the central atom, M", "about": "These values are gathered from the members' own records, and the series may have further members that aren't given here. A pair of members is compared in the methods that have both. The methods disagree on it if two put it in opposite orders, each by more than any stated margin, and it's otherwise too close to tell if one is within that margin. Signs are counted likewise. A percentage is null where the mean size is within the margin. Agreement between methods doesn't show that they're right.", "quantities": [{"quantity": "the threshold at 0 K of dissociative ionisation, in eV", "methods_and_checks": ["A threshold is the least energy that an electron has to bring for the parts at rest, with no barrier or resonance calculated, and a negative one means that the step gives out energy. Single points in PySCF, in a triple-zeta basis with diffuse functions (quadruple zeta for CCSD(T)), on ωB97X-D3(BJ) structures, with a shared spin–orbit shift and, unless the value is vertical, zero-point energy. A member may never have been made. Each ion has the lowest form that any start reached. Other isomers weren't searched for, and may lie lower. The check that follows covers only the members that are marked as within it. On 16 measured thresholds of dissociative ionisation (of halomethanes, three hydrides and three carbonyls), ωB97M-V is off by a mean of 0.25 eV (2.1%), which passes the limit of 3% that was set beforehand, as do its trends."], "members": [{"member": "e⁻ + MoBr(CO)2 → MoBr(CO)⁺ + CO + 2 e⁻", "note": "The methods disagree on the spin of MoBr(CO)2: the doublet is lower in B2GP-PLYP-D3(BJ), by up to 0.06 eV. The relaxed MoBr(CO)2 is taken as the quartet in every method.", "ωB97M-V": 9.05, "PBE0-D3(BJ)": 9.45, "r²SCAN-D4": 9.62, "B2GP-PLYP-D3(BJ)": 9.36, "CCSD(T)": 9.22}, {"member": "e⁻ + MnBr(CO)2 → MnBr(CO)⁺ + CO + 2 e⁻", "note": "In the reference determinant of B2GP-PLYP-D3(BJ), MnBr(CO)2 is a mixture of spins (⟨S²⟩ is 6.58, against 6.00 for a pure quintet), which makes B2GP-PLYP-D3(BJ) less sure.", "ωB97M-V": 7.72, "PBE0-D3(BJ)": 7.98, "r²SCAN-D4": 8.31, "B2GP-PLYP-D3(BJ)": 7.5, "CCSD(T)": 7.58}, {"member": "e⁻ + FeBr(CO)2 → FeBr(CO)⁺ + CO + 2 e⁻", "note": "The methods disagree on the spin of FeBr(CO)2: the doublet is lower in r²SCAN-D4 and B2GP-PLYP-D3(BJ), by up to 0.14 eV. The relaxed FeBr(CO)2 is taken as the quartet in every method. In the reference determinant of B2GP-PLYP-D3(BJ), FeBr(CO)2 is a mixture of spins (⟨S²⟩ is 4.08, against 3.75 for a pure quartet), which makes B2GP-PLYP-D3(BJ) less sure.", "ωB97M-V": 8.77, "PBE0-D3(BJ)": 9.04, "r²SCAN-D4": 9.59, "B2GP-PLYP-D3(BJ)": 8.86, "CCSD(T)": 8.83}, {"member": "e⁻ + CoBr(CO)2 → CoBr(CO)⁺ + CO + 2 e⁻", "note": "CCSD(T) is unsure, since its triples move it by 0.70 eV for this value.", "ωB97M-V": 9.53, "PBE0-D3(BJ)": 9.76, "r²SCAN-D4": 10.31, "B2GP-PLYP-D3(BJ)": 10.14, "CCSD(T)": 9.78}, {"member": "e⁻ + RhBr(CO)2 → RhBr(CO)⁺ + CO + 2 e⁻", "note": "In r²SCAN-D4, RhBr(CO)⁺ slid away from the electronic state that it started in.", "ωB97M-V": 10.57, "PBE0-D3(BJ)": 10.94, "r²SCAN-D4": 11.06, "B2GP-PLYP-D3(BJ)": 11.14, "CCSD(T)": 10.91}, {"member": "e⁻ + IrBr(CO)2 → IrBr(CO)⁺ + CO + 2 e⁻", "ωB97M-V": 11.28, "PBE0-D3(BJ)": 11.68, "r²SCAN-D4": 11.84, "B2GP-PLYP-D3(BJ)": 11.8, "CCSD(T)": 11.53}, {"member": "e⁻ + PtBr(CO)2 → PtBr(CO)⁺ + CO + 2 e⁻", "ωB97M-V": 10.52, "PBE0-D3(BJ)": 10.82, "r²SCAN-D4": 11.03, "B2GP-PLYP-D3(BJ)": 10.69, "CCSD(T)": 10.51}], "agreement": {"margin": 0.05, "all methods": {"on_each_member's_sign": {"agree": 7, "disagree": 0}, "on_each_pair's_order": {"agree": 19, "disagree": 0, "too_close_to_tell": 2}}, "PBE0-D3(BJ) against ωB97M-V": {"on_each_member's_sign": {"agree": 7, "disagree": 0}, "on_each_pair's_order": {"agree": 20, "disagree": 0, "too_close_to_tell": 1}, "mean_difference": 0.319, "mean_absolute_difference_as_percent_of_the_mean_size": 3.3, "mean_absolute_difference_in_changes_between_members_as_percent_of_their_mean_size": 5.7}, "r²SCAN-D4 against ωB97M-V": {"on_each_member's_sign": {"agree": 7, "disagree": 0}, "on_each_pair's_order": {"agree": 19, "disagree": 0, "too_close_to_tell": 2}, "mean_difference": 0.617, "mean_absolute_difference_as_percent_of_the_mean_size": 6.4, "mean_absolute_difference_in_changes_between_members_as_percent_of_their_mean_size": 9.9}, "B2GP-PLYP-D3(BJ) against ωB97M-V": {"on_each_member's_sign": {"agree": 7, "disagree": 0}, "on_each_pair's_order": {"agree": 20, "disagree": 0, "too_close_to_tell": 1}, "mean_difference": 0.293, "mean_absolute_difference_as_percent_of_the_mean_size": 3.7, "mean_absolute_difference_in_changes_between_members_as_percent_of_their_mean_size": 24.1}, "CCSD(T) against ωB97M-V": {"on_each_member's_sign": {"agree": 7, "disagree": 0}, "on_each_pair's_order": {"agree": 20, "disagree": 0, "too_close_to_tell": 1}, "mean_difference": 0.131, "mean_absolute_difference_as_percent_of_the_mean_size": 1.8, "mean_absolute_difference_in_changes_between_members_as_percent_of_their_mean_size": 13.7}}}, {"quantity": "the threshold at 0 K of dissociative attachment, with the electron on what remains, in eV"}]}